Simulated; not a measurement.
{"formula": "LiMnPO4", "space_group": "Pnma", "property": "the electronic and static permittivities, Born charges and optical vibrations at Γ", "method": {"name": "the dielectric response, starting from the crystal as relaxed in PBE", "program": "our DFT code", "run_in": "PBE", "as_run": ["Our DFT code calculated the response to a field and the vibrations at Γ by perturbation theory in PBE, for the relaxed crystal, in its magnetic order."], "by_quantity": ["birefringence: PBE, of the electrons alone, at long wavelengths; in size", "refractive index: PBE, of the electrons alone, at long wavelengths"], "in_general": "Perturbation theory gives the electronic permittivity and, except in most magnets, the Born charges. Where it can't take the ground state's functional, another stands in. Harmonic vibrations give the ions' part. Against measurements, r²SCAN's electronic permittivity was typically 5% off (HSE06's 2%), at worst 31% high or 66% low, and the top frequency 3%. Across 120 crystals, r²SCAN's static permittivity was typically 4% off below 20, and 21% above. Our DFT code gives the electrons' response and force constants. A repeat uses VASP. Our own scripts take slopes where runs give only forces or Berry phases, impose symmetry and sum rules, find the modes, and apply Gonze and Lee's formulas."}, "notes": ["Our DFT code calculated the response to a field and the vibrations at Γ by perturbation theory in PBE, for the relaxed crystal, in its magnetic order."], "structure": {"cell": {"a": 10.533, "b": 6.141, "c": 4.781}, "sites": [["Li", "4a", 0, 0, 0], ["Mn", "4c", 0.218, 0.25, 0.477], ["P", "4c", 0.4069, 0.25, 0.913], ["O", "4c", 0.0437, 0.25, 0.7115], ["O", "4c", 0.404, 0.25, 0.2347], ["O", "8d", 0.1631, 0.548, 0.2807]], "relaxed_in": "PBE", "starting_structure": "a measured one from the Crystallography Open Database"}, "values": {"electronic_permittivity": 3.27, "static_permittivity": 11.8, "refractive_index": 1.809, "birefringence": 0.047, "lowest_optical_vibration_at_Γ_in_cm⁻¹": 77, "highest_vibration_at_Γ_without_the_longitudinal_shift_in_cm⁻¹": 1075, "highest_vibration_at_Γ_with_the_longitudinal_shift_in_cm⁻¹": 1110}, "notes_on_the_results": {"notes": ["Electronic permittivity ε∞, with the ions held: 3.29 along a, 3.35 along b and 3.18 along c, with a mean of 3.27. Well below the gap and above the vibrations, the mean gives a refractive index of 1.809, and the birefringence is 0.047.", "Born charges in e, as means over directions: Li +1.14 (principal values +0.84, +1.19 and +1.38), Mn +2.50 (principal values +2.17, +2.65 and +2.67), P +3.33, O1 −1.74 (principal values −2.59, −1.38 and −1.24), O2 −1.66 (principal values −2.48, −1.36 and −1.16), O3 −1.78 (principal values −2.51, −1.70 and −1.14).", "Static permittivity, with the ions free and the cell held: 12.6 along a, 13.1 along b and 9.87 along c, with a mean of 11.8. Of the 8.57 that the ions add to the mean, 1.87 comes from the vibration at 203 cm⁻¹ (kinetic energy 34% Li, 31% Mn and 26% O), 1.72 from that at 110 cm⁻¹ (80% Li and 16% O) and 0.99 from that at 200 cm⁻¹ (53% O, 28% Li and 16% Mn). The polar vibrations' mean frequency, weighted by what each adds and taken over inverse squares, is 166 cm⁻¹.", "Optical vibrations at Γ, without the longitudinal shift, run from 77 to 1075 cm⁻¹, and number 81. The lowest one's kinetic energy is 42% O, 25% Mn and 24% P, and the highest one's 55% O and 43% P. With the field that a long polar wave brings, the highest frequency in any direction is 1110 cm⁻¹."]}, "run_times": {"this_calculation": ["Our DFT code, PBE DFPT Γ-point phonons, permittivity and Born charges with their ground state (28 atoms, 48 k-points, 192-point k-mesh for the field's response in a reduced basis, spin-polarised): 9.1 min on 16 vCPUs (AMD EPYC)."]}}